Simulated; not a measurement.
{"material": "amorphous SiO₂/largely crystalline HfO₂ with an oxide layer of 50% Al and 50% Ga", "family": "dipole layers between amorphous silica and largely crystalline hafnia", "design": {"dopant": "Ga", "codopant": "Al", "share": 50}, "added_cations_1e14_per_cm2": {"Al": 3.63, "Ga": 3.63}, "method": "Learned potentials made this structure. NEP89 quenched the two films, and PET-MAD relaxed them, and then, with every mass set to 25 u, melted the middle of the stack at 5000 K, held it at 3200 K for 4.5 ps, cooled it to 1400 K in 9 ps and then to 100 K, and relaxed it. r²SCAN at 500 eV (PAW, Γ point, dipole correction) then relaxed it for up to 12 steps, towards 0.12 eV/Å. Atoms tagged 0 stayed where the potentials put them, and those tagged 2 moved as one body. The undoped stacks' and crystalline oxides' values were calculated beforehand in the DFT code, with the same PAW files. A threshold shift is the vacuum step of a blank, which is the same stack with a layer of HfO₂, less this stack's.", "check_against_measurements": "This method missed its check: for six elements, differences between mean shifts were 0.32 V off, where 0.25 was allowed and predicting no change gives 0.44. That supports a large change's direction, and not its size. The other quantities are unchecked. Measured with Al alone, in other stacks: +40 mV for each 10¹⁴/cm² (Suarez-Segovia et al., IEEE Electron Device Letters), and +0.12 V for 0.56 nm of its oxide (Zheng et al., IEEE Transactions on Electron Devices, 2022). No measured shift was compared for Ga.", "limits": "There is no silicon channel, gate metal or fixed charge, and the layer was put at the interface by hand. The potentials have no explicit long-range electrostatics. PET-MAD's energies favour large dipoles more than r²SCAN's do, so it probably exaggerates differences between layers. The slab's free faces can set its gap. The melt's height is fixed by an assumed volume for each oxide, which the added thickness mostly repeats.", "note": "This is one small glass. Its step scatters from glass to glass by 0.6 to 1.2 V, depending on the layer, so only the mean of many is a prediction. A state's shares are as the DFT code divides it among the atoms, and another division would give other shares.", "zero_of_the_shifts": "The blank only adds HfO₂ to HfO₂, which should shift nothing, yet its vacuum step lies 0.26 ± 0.05 V from that of the stack with no layer, for an unknown cause. So the zero of these shifts is unsure by about that much, and those from the blank were mostly more negative than the measured ones.", "threshold_shift_of_all_cells_V": {"mean": 0.173, "standard_error": 0.076, "cells": 128, "mean_from_the_stack_with_no_layer": 0.437}, "r2SCAN": {"vacuum_step_hafnia_less_silica_eV": -1.775, "slab_gap_eV": 4.142, "highest_filled_state_shares": {"O": 0.95, "Si": 0.0, "Hf": 0.05, "Ga": 0.0, "Al": 0.0}, "lowest_empty_state_shares": {"O": 0.48, "Si": 0.01, "Hf": 0.26, "Ga": 0.21, "Al": 0.04}, "threshold_shift_V": 0.274, "largest_force_left_eV_per_angstrom": 0.115, "dopants": {"Al": {"effective_coordination_number": 3.95, "oxygen_bond_angstrom": 1.791, "share_of_its_oxygens_on_Si": 0.21, "share_of_its_oxygens_on_Hf": 0.71}, "Ga": {"effective_coordination_number": 4.1, "oxygen_bond_angstrom": 1.88, "share_of_its_oxygens_on_Si": 0.36, "share_of_its_oxygens_on_Hf": 0.57}}, "Si_O_Si_bridges": 43, "oxygens_on_one_Si": 10, "O_O_bonds": 0}, "structure_from_the_learned_potentials": {"cell_angstrom": [10.5, 10.5, 29.0], "elements": "O Si O O O O Si O O O Si O O O Si O O Si O Si O Si O O O Si O Si Si O Si Si O O O O Si O O O O O Si O O O O O Si Si Si Si O O O O O O O O Si O O Si Si Si O O Si O Si O O Hf O Hf Hf Hf Hf O Hf O Hf Hf O O Hf O Hf O Hf O Hf O O Hf O O O Hf O Hf O O O O O O O O O O Hf O O O O O O O O O O O Hf Hf Hf O Hf O O Hf O O O O Hf O Hf O Hf O O O O Ga O O O O Al O O Al Al Ga O Ga Ga Al O O O O", "tags": "01010000100110100100010101110100001000111101111011010101101111101001001111221122122112121211222211111221222112212122211112221221111212111222212111111111111111111111", "positions_angstrom": [[2.121, 7.28, 5.403], [5.966, 8.518, 10.091], [10.264, 1.556, 8.138], [9.992, 3.005, 15.277], [2.691, 8.242, 7.892], [8.355, 8.876, 6.958], [4.831, 10.38, 6.287], [0.05, 10.174, 6.177], [6.09, 1.603, 11.514], [6.27, 8.581, 8.526], [0.687, 0.964, 6.914], [1.698, 4.565, 11.664], [1.743, 2.59, 9.781], [10.127, 7.461, 5.774], [1.04, 8.123, 11.39], [0.096, 8.623, 8.19], [5.405, 4.219, 6.553], [5.232, 5.683, 10.382], [1.073, 3.748, 7.743], [0.381, 2.865, 8.897], [3.674, 9.359, 5.708], [9.554, 2.683, 11.452], [3.021, 3.514, 5.88], [6.196, 6.989, 10.676], [0.8, 4.905, 5.419], [5.158, 2.878, 11.923], [8.812, 3.501, 12.63], [4.347, 9.416, 13.913], [0.868, 6.426, 5.987], [5.592, 4.237, 11.094], [1.425, 3.586, 6.168], [3.498, 0.993, 8.509], [4.831, 1.484, 5.813], [4.603, 10.494, 7.879], [6.868, 9.759, 10.613], [6.742, 6.724, 6.796], [9.913, 8.779, 6.728], [4.023, 2.496, 8.111], [3.46, 0.679, 10.084], [3.47, 2.711, 11.807], [8.012, 10.27, 12.726], [8.116, 7.653, 13.125], [6.857, 8.356, 7.04], [3.726, 6.052, 10.879], [9.984, 8.551, 11.537], [9.834, 3.455, 10.0], [6.488, 6.103, 14.611], [1.055, 6.288, 7.606], [2.646, 5.815, 12.063], [7.883, 6.869, 14.526], [1.317, 7.613, 8.495], [9.01, 8.975, 12.786], [0.813, 2.128, 5.765], [1.946, 9.453, 11.298], [2.126, 0.716, 7.657], [4.039, 10.331, 12.58], [3.048, 9.7, 14.933], [6.137, 9.443, 6.044], [8.624, 1.435, 10.95], [1.264, 7.259, 10.038], [3.481, 9.93, 11.108], [0.581, 2.27, 12.002], [3.498, 5.329, 13.392], [5.452, 5.758, 7.166], [7.354, 0.555, 11.455], [3.242, 7.932, 6.375], [4.287, 6.706, 6.559], [4.414, 8.806, 10.441], [4.372, 2.923, 6.568], [5.309, 5.519, 8.773], [1.912, 2.986, 11.334], [8.286, 7.861, 15.742], [4.286, 9.863, 19.856], [8.76, 2.218, 16.78], [2.636, 3.392, 21.576], [4.387, 4.806, 22.062], [1.286, 3.389, 16.26], [9.79, 5.211, 19.2], [4.386, 10.053, 22.075], [6.141, 5.918, 21.781], [6.302, 3.621, 19.374], [9.635, 3.388, 21.58], [0.886, 4.803, 22.062], [2.726, 3.337, 19.541], [7.516, 3.38, 15.513], [2.636, 0.666, 21.779], [9.386, 8.685, 19.48], [4.385, 8.679, 23.547], [9.646, 9.336, 15.857], [7.883, 3.431, 23.534], [4.033, 5.742, 17.794], [9.096, 5.674, 14.667], [9.637, 2.137, 23.164], [2.636, 8.64, 21.592], [4.383, 3.434, 23.533], [0.888, 10.052, 22.075], [7.799, 9.91, 20.015], [0.093, 2.24, 17.72], [2.304, 2.435, 14.623], [1.052, 0.43, 18.064], [4.663, 7.354, 19.057], [7.888, 4.804, 22.065], [0.886, 6.238, 23.593], [4.723, 2.272, 19.263], [4.387, 0.995, 23.592], [6.134, 3.394, 21.578], [6.134, 8.641, 21.592], [2.653, 9.495, 17.734], [5.402, 1.794, 16.546], [0.887, 0.994, 23.594], [0.889, 3.432, 23.532], [2.651, 4.171, 17.699], [2.637, 7.385, 23.171], [3.902, 7.018, 16.134], [7.892, 6.238, 23.595], [9.636, 0.661, 21.784], [6.139, 0.666, 21.781], [4.415, 7.88, 13.494], [9.808, 9.82, 17.883], [7.763, 7.633, 18.855], [2.33, 1.423, 19.273], [9.638, 5.916, 21.777], [9.635, 8.637, 21.59], [4.387, 6.239, 23.591], [4.193, 0.768, 18.147], [7.885, 10.051, 22.077], [6.137, 2.142, 23.162], [0.975, 4.416, 19.927], [2.796, 8.386, 19.487], [8.173, 0.439, 16.042], [0.979, 9.623, 19.833], [2.638, 2.142, 23.161], [7.911, 4.78, 19.929], [2.635, 5.918, 21.777], [0.718, 0.206, 15.946], [10.4, 6.999, 19.362], [6.218, 8.723, 19.339], [7.887, 0.992, 23.597], [9.638, 7.384, 23.171], [0.887, 8.679, 23.547], [6.138, 7.387, 23.173], [4.298, 4.714, 19.841], [7.882, 8.678, 23.548], [2.682, 1.421, 16.867], [1.362, 5.085, 15.355], [2.383, 8.038, 16.469], [0.58, 7.718, 16.066], [1.688, 7.075, 12.469], [10.012, 4.99, 17.254], [5.688, 9.932, 14.626], [8.79, 3.9, 14.314], [4.459, 4.478, 15.618], [5.826, 4.584, 17.67], [2.262, 0.731, 15.278], [5.858, 3.522, 16.172], [6.328, 0.215, 16.081], [5.272, 3.023, 13.527], [4.675, 6.387, 14.528], [3.666, 3.614, 14.167], [10.487, 6.023, 15.865], [10.038, 9.35, 13.951], [2.348, 6.939, 18.161], [7.586, 2.544, 18.307], [5.765, 9.935, 17.705]]}, "structure_after_r2SCAN": {"cell_angstrom": [10.5, 10.5, 29.0], "elements": "O Si O O O O Si O O O Si O O O Si O O Si O Si O Si O O O Si O Si Si O Si Si O O O O Si O O O O O Si O O O O O Si Si Si Si O O O O O O O O Si O O Si Si Si O O Si O Si O O Hf O Hf Hf Hf Hf O Hf O Hf Hf O O Hf O Hf O Hf O Hf O O Hf O O O Hf O Hf O O O O O O O O O O Hf O O O O O O O O O O O Hf Hf Hf O Hf O O Hf O O O O Hf O Hf O Hf O O O O Ga O O O O Al O O Al Al Ga O Ga Ga Al O O O O", "tags": "01010000100110100100010101110100001000111101111011010101101111101001001111221122122112121211222211111221222112212122211112221221111212111222212111111111111111111111", "positions_angstrom": [[2.121, 7.28, 5.403], [6.089, 8.532, 10.109], [10.264, 1.556, 8.138], [10.269, 3.169, 15.408], [2.691, 8.242, 7.892], [8.355, 8.876, 6.958], [4.831, 10.38, 6.287], [0.05, 10.174, 6.177], [6.204, 1.6, 11.456], [6.27, 8.581, 8.526], [0.687, 0.964, 6.914], [1.872, 4.572, 11.721], [1.773, 2.611, 9.767], [10.127, 7.461, 5.774], [1.172, 8.136, 11.443], [0.096, 8.623, 8.19], [5.405, 4.219, 6.553], [5.337, 5.698, 10.379], [1.073, 3.748, 7.743], [0.381, 2.865, 8.897], [3.674, 9.359, 5.708], [9.694, 2.723, 11.524], [3.021, 3.514, 5.88], [6.33, 6.988, 10.655], [0.8, 4.905, 5.419], [5.269, 2.877, 11.87], [9.028, 3.562, 12.738], [4.549, 9.539, 14.0], [0.868, 6.426, 5.987], [5.715, 4.25, 11.068], [1.425, 3.586, 6.168], [3.498, 0.993, 8.509], [4.831, 1.484, 5.813], [4.603, 10.494, 7.879], [7.047, 9.763, 10.576], [6.742, 6.724, 6.796], [9.913, 8.779, 6.728], [4.023, 2.496, 8.111], [3.499, 0.659, 10.084], [3.606, 2.696, 11.712], [8.076, 10.277, 12.751], [8.312, 7.728, 13.294], [6.857, 8.356, 7.04], [3.857, 6.096, 10.926], [10.137, 8.597, 11.674], [9.892, 3.476, 10.044], [6.714, 6.242, 14.831], [1.055, 6.288, 7.606], [2.81, 5.829, 12.126], [8.124, 6.97, 14.707], [1.317, 7.613, 8.495], [9.154, 9.062, 12.893], [0.813, 2.128, 5.765], [2.095, 9.451, 11.392], [2.126, 0.716, 7.657], [4.196, 10.387, 12.628], [3.274, 9.846, 15.035], [6.137, 9.443, 6.044], [8.765, 1.467, 11.05], [1.311, 7.314, 10.054], [3.612, 9.96, 11.168], [0.726, 2.296, 12.026], [3.699, 5.414, 13.456], [5.452, 5.758, 7.166], [7.476, 0.564, 11.455], [3.242, 7.932, 6.375], [4.287, 6.706, 6.559], [4.564, 8.838, 10.533], [4.372, 2.923, 6.568], [5.309, 5.519, 8.773], [2.039, 3.001, 11.315], [8.582, 7.97, 15.903], [4.609, 10.091, 19.992], [9.046, 2.348, 16.886], [2.971, 3.606, 21.718], [4.721, 5.02, 22.204], [1.577, 3.579, 16.388], [10.124, 5.377, 19.335], [4.721, 10.268, 22.218], [6.475, 6.132, 21.924], [6.629, 3.836, 19.495], [9.97, 3.603, 21.722], [1.221, 5.018, 22.204], [3.062, 3.528, 19.684], [7.786, 3.506, 15.624], [2.97, 0.88, 21.922], [9.697, 8.886, 19.618], [4.72, 8.894, 23.689], [9.904, 9.485, 15.985], [8.217, 3.645, 23.677], [4.326, 5.956, 17.999], [9.346, 5.784, 14.809], [9.972, 2.352, 23.306], [2.97, 8.854, 21.734], [4.717, 3.648, 23.675], [1.222, 10.266, 22.218], [8.119, 10.128, 20.158], [0.381, 2.417, 17.833], [2.542, 2.586, 14.729], [1.353, 0.62, 18.182], [4.974, 7.58, 19.224], [8.223, 5.018, 22.208], [1.22, 6.452, 23.735], [5.045, 2.483, 19.385], [4.721, 1.209, 23.734], [6.468, 3.608, 21.72], [6.468, 8.856, 21.734], [2.953, 9.67, 17.859], [5.686, 1.971, 16.669], [1.222, 1.208, 23.736], [1.224, 3.647, 23.675], [2.974, 4.361, 17.841], [2.971, 7.599, 23.313], [4.135, 7.131, 16.279], [8.226, 6.452, 23.738], [9.971, 0.875, 21.926], [6.473, 0.881, 21.924], [4.644, 7.985, 13.656], [10.101, 10.014, 18.012], [8.06, 7.871, 18.971], [2.655, 1.624, 19.368], [9.972, 6.13, 21.92], [9.969, 8.852, 21.733], [4.721, 6.454, 23.733], [4.499, 0.985, 18.257], [8.22, 10.266, 22.22], [6.471, 2.356, 23.305], [1.316, 4.625, 20.076], [3.123, 8.61, 19.637], [8.42, 0.578, 16.158], [1.294, 9.841, 19.973], [2.972, 2.357, 23.304], [8.23, 4.987, 20.067], [2.97, 6.133, 21.919], [0.978, 0.358, 16.064], [10.669, 7.182, 19.486], [6.537, 8.959, 19.466], [8.221, 1.207, 23.739], [9.972, 7.599, 23.313], [1.221, 8.894, 23.689], [6.473, 7.601, 23.315], [4.622, 4.926, 19.987], [8.216, 8.892, 23.691], [2.964, 1.577, 16.963], [1.633, 5.258, 15.47], [2.647, 8.184, 16.636], [0.857, 7.88, 16.19], [1.827, 7.073, 12.499], [10.346, 5.165, 17.393], [5.877, 10.128, 14.698], [9.057, 4.01, 14.416], [4.754, 4.58, 15.636], [6.094, 4.77, 17.782], [2.508, 0.889, 15.379], [6.143, 3.702, 16.302], [6.571, 0.378, 16.149], [5.416, 3.017, 13.469], [4.884, 6.468, 14.656], [3.926, 3.707, 14.227], [10.752, 6.185, 15.978], [10.14, 9.553, 14.06], [2.64, 7.137, 18.362], [7.895, 2.776, 18.41], [6.049, 10.12, 17.804]]}, "run_times": ["melt and quench of 2 cells with the learned potential PET-MAD, 64 runs (164 atoms): 2,013 to 5,082 s each on 4 vCPUs (AMD EPYC, Intel Xeon).", "r²SCAN relaxation, 128 runs (164 atoms): 107 to 628 s each on 16 vCPUs (AMD EPYC, Intel Xeon).", "HSE06 single point, 4 runs (164 atoms): 346 to 918 s each on 16 vCPUs (AMD EPYC, Intel Xeon)."]}